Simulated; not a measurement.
{"formula": "Ti6CuZn", "space_group": "P4/mmm", "property": "plasma frequency and Fermi velocity", "method": {"name": "r²SCAN", "program": "The DFT code and BoltzTraP2 26.3.1", "known_error": "In our tests on 28 metals, its plasma frequencies missed the measured ones by 13% in the median and were mostly too high, most of all in the magnets Fe and FeSn, at 1.7 and 2.6 times the measured."}, "notes": ["BoltzTraP2 interpolated the bands from 6624 irreducible k-points. The sums over the Fermi surface are at 300 K, without spin–orbit coupling, averaged over magnetic domains. The plasma frequency is Drude's, unscreened. All electrons are taken to have one mean free path λ, which isn't calculated. Correlations that make electrons heavier are left out.", "These are the figures of the magnetic order that is given, and can change much with that order."], "caution": "The crystal's structure or ground state is in some doubt; see the notes after the results.", "values": {"plasma_frequency_eV": 2.27, "rms_fermi_velocity_1e5_m_per_s": 1.59, "resistivity_times_mean_free_path_1e-16_ohm_m2": 17.3, "lowest_plasma_frequency_eV": 2.04, "highest_plasma_frequency_eV": 2.37, "resistivity_times_mean_free_path_along_best_axis_1e-16_ohm_m2": 16.1, "resistivity_times_mean_free_path_along_worst_axis_1e-16_ohm_m2": 20.0}, "structure": {"cell": {"a": 3.989, "c": 7.976}, "sites": [["Ti", "1a", 0, 0, 0], ["Ti", "1b", 0, 0, 0.5], ["Ti", "4i", 0, 0.5, 0.247], ["Cu", "1c", 0.5, 0.5, 0], ["Zn", "1d", 0.5, 0.5, 0.5]], "relaxed_in": "r²SCAN", "starting_structure": "a calculated one from the Alexandria database"}, "ground_state": {"method": "r²SCAN", "program": "dft", "energy_above_hull_meV_per_atom": 74, "magnetic_order": "antiferromagnetic"}, "notes_on_the_results": {"notes": ["The plasma frequency is 2.37 eV in the ab plane and 2.04 along c, with a root mean square of 2.27. On their own k-mesh, these sums have 1.24 states per eV and atom at the Fermi level.", "The resistivity times λ is 16.1 × 10⁻¹⁶ Ω m² in the ab plane and 20.0 along c, with a harmonic mean of 17.3.", "The remaining notes are on the crystal's structure and ground state.", "DFT often gives a metal weak moments that the real one lacks, so this one's may not be real.", "In its magnetic order, a distortion strains the crystal by up to 0.3%, which is averaged out in the structure that is given."]}, "run_times": {"this_property": ["r²SCAN single point with band energies, 28 runs (16 atoms, 400 k-points, spin-polarised): from 51 s (bands at 61 k-points) to 1.9 min (bands at 509 k-points) on 16 vCPUs, summing to 39 min.", "BoltzTraP2, band interpolation and Boltzmann transport, 5 runs (16 atoms, 26 bands): from 5 s (61 irreducible k-points) to 64 s (2,401 irreducible k-points) on 4 vCPUs (Intel Xeon), summing to 94 s.", "BoltzTraP2, band interpolation and Boltzmann transport (16 atoms, 26 bands, 6,624 irreducible k-points): 2.8 min on 32 vCPUs (AMD EPYC).", "Together these used 12 vCPU-hours."]}}